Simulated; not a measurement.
{"series": "Films of LiCu2Ge (space group Fm-3m) with diffuse faces", "what_changes": "the face and the current's direction", "about": "These values are gathered from the members' own records, and the series may have further members that aren't given here. A pair of members is compared in the methods that have both. The methods disagree on it if two put it in opposite orders, each by more than any stated margin, and it's otherwise too close to tell if one is within that margin. Signs are counted likewise. A percentage is null where the mean size is within the margin. Agreement between methods doesn't show that they're right.", "quantities": [{"quantity": "the resistivity at 10 nm and 295 K, in µΩ cm", "methods_and_checks": ["Plane-wave PAW DFT, on perfect crystals, each at its functional's own 0 K lattice. Each film or square line is a flawless single crystal at 295 K, with the bulk's bands, and with walls that are assumed to scatter every electron diffusely. Grain boundaries, liners, surface states and confinement are left out, so the narrowest widths only show that model's limit. It's solved in the relaxation-time approximation, in which each state takes the transport time of the nearest patch of the Fermi surface in the bulk's full Boltzmann solution for scattering by phonons. A mean is over 192 evenly spread orientations, as for long grains in series. This model passed its lab check on elemental metals' films. With diffuse faces the main method differed from 16 measured rises in resistivity of thin single-crystal films, of 6 elemental metals and nearly all from one laboratory, by 39% on average (12 too low), where our limit for passing is 50%, and gave about half of the one magnet's. It differed from 12 less certain values by a factor of 1.5 on average. An earlier study of this model missed a stricter limit on more films. Lines are unchecked. No compound has a firm check. The indices count a conventional cell whose a, b and c are 5.83, 5.83 and 5.83 Å."], "members": [{"member": "(001), with the current along [110]", "r²SCAN": 12.7, "PBEsol": 12.2, "RPBE": 14.4}, {"member": "(001), with the current at right angles to [110]", "r²SCAN": 12.7, "PBEsol": 12.2, "RPBE": 14.4}, {"member": "(110), with the current along [1-10]", "r²SCAN": 10.2, "PBEsol": 9.65, "RPBE": 11.6}, {"member": "(110), with the current at right angles to [1-10]", "r²SCAN": 11.5, "PBEsol": 11.1, "RPBE": 13.2}, {"member": "(111), with the current along [10-1]", "r²SCAN": 11.8, "PBEsol": 11.3, "RPBE": 13.2}, {"member": "(111), with the current at right angles to [10-1]", "r²SCAN": 11.8, "PBEsol": 11.3, "RPBE": 13.2}], "agreement": {"margin": 0.1, "all methods": {"on_each_member's_sign": {"agree": 6, "disagree": 0}, "on_each_pair's_order": {"agree": 11, "disagree": 0, "too_close_to_tell": 4}}, "PBEsol against r²SCAN": {"on_each_member's_sign": {"agree": 6, "disagree": 0}, "on_each_pair's_order": {"agree": 13, "disagree": 0, "too_close_to_tell": 2}, "mean_difference": -0.492, "mean_absolute_difference_as_percent_of_the_mean_size": 4.2, "mean_absolute_difference_in_changes_between_members_as_percent_of_their_mean_size": 4.7}, "RPBE against r²SCAN": {"on_each_member's_sign": {"agree": 6, "disagree": 0}, "on_each_pair's_order": {"agree": 11, "disagree": 0, "too_close_to_tell": 4}, "mean_difference": 1.55, "mean_absolute_difference_as_percent_of_the_mean_size": 13.2, "mean_absolute_difference_in_changes_between_members_as_percent_of_their_mean_size": 16.8}}}]}